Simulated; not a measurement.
{"formula": "CaTiIr2Ga", "space_group": "I-4m2", "property": "Bader charges", "method": {"name": "r²SCAN, with Bader's analysis of the density", "program": "our DFT code", "known_error": "In our tests on over 100 crystals, our DFT code's and VASP's mean charges of an element differed by 0.01 e in the median, and by about 0.3 e at most, in perchlorates, where our DFT code's match a calculation with all the electrons."}, "notes": ["A Bader charge is not an oxidation state: in a salt it's usually smaller, and in an alloy it also counts how the atoms share the space.", "Our own script averages the atoms' charges, and gives any maximum of the density on a bond between two like atoms of a non-metal or metalloid to those atoms.", "Electrons between the atoms, as in an electride, count as an atom's unless the density has a maximum there.", "The values leave out spin–orbit coupling."], "structure": {"cell": {"a": 4.085, "c": 11.143}, "sites": [["Ca", "2a", 0, 0, 0], ["Ti", "2c", 0, 0.5, 0.25], ["Ir", "4e", 0, 0, 0.3858], ["Ga", "2d", 0, 0.5, 0.75]], "relaxed_in": "r²SCAN", "starting_structure": "a calculated one from the Alexandria database"}, "values": {"mean_charges_e": {"Ca": 1.42, "Ti": 1.44, "Ir": -1.61, "Ga": 0.36}, "mean_basin_volumes_Å3": {"Ca": 13.2, "Ti": 10.6, "Ir": 27.2, "Ga": 14.7}}, "ground_state": {"method": "r²SCAN", "program": "our DFT code", "energy_above_hull_meV_per_atom": 52, "magnetic_order": "none"}, "run_times": {"this_property": ["Our DFT code, r²SCAN single point with Bader charges (5 atoms, 864 k-points): 19 s on 4 vCPUs (AMD EPYC)."]}}